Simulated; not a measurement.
{"formula": "CaLaMgAg", "space_group": "F-43m", "property": "orbital make-up of the electronic states", "method": {"name": "r²SCAN, with Löwdin's projections of the states", "program": "our DFT code", "known_error": "In our tests on 61 crystals, our DFT code and VASP agreed within 0.05 eV on a centre and 1 point on a share nine times in ten, but another choice of orbitals often changes a share by 10 to 60% of itself, and typically moves a centre by 0.1 eV, or by 0.3 for an early metal's d and 0.7 for a metal's p."}, "notes": ["Our DFT code projects the states on free atoms' orbitals, made orthogonal by Löwdin's method, and our own script averages over energy, so counts and shares are approximate.", "A shell's centre is the mean energy of the middle 80% of its filled states, over all its element's atoms, and its marks are the means around their 10% and 90% points. Its count includes its share of the bonds, so a formally empty shell has one too.", "Energies are from the Fermi level, and states are counted down to −12 eV, or −17 for La 5d. A shell may have gaps between its marks, so its centre is a mean and needn't be a level. Weight in a distant band can pull a mark far out, and the centre too.", "Densities of states are of both spins, and are converged to about 5%, except beside narrow peaks and in dips. Those at the Fermi level are averaged over about 0.1 eV, so beside a steep edge they take in its tail.", "The rest of the states lies in shells that aren't named, such as most elements' outer s, or in no orbital, as between the atoms. Most metals' empty p shells aren't projected on, so their neighbours' counts and shares take in part of that weight.", "The empty d shell of Ca is projected on for the shares, and not for the counts.", "The d shells of Ca and La are wide enough to take in part of the neighbours' states, so their weight in the filled states and at the Fermi level can be too high.", "The f shell of La is empty in the free atom, so its count is mixed in from other states, and its weight in the filled states and at the Fermi level depends much on the projection."], "values": {"filled_shells": {"La 5d": {"electrons_per_atom": 3.0, "centre_eV": -1.19, "lower_mark_eV": -3.4, "upper_mark_eV": -0.2}, "La 4f": {"electrons_per_atom": 0.1, "centre_eV": -0.91, "lower_mark_eV": -4.2, "upper_mark_eV": -0.1}, "Ag 4d": {"electrons_per_atom": 9.8, "centre_eV": -4.66, "lower_mark_eV": -4.8, "upper_mark_eV": -4.6}}, "states_at_the_fermi_level_per_eV_per_atom": 0.64, "mean_states_per_eV_per_atom_in_ranges_from_the_fermi_level": {"−1.5 to 0 eV": 0.62, "−0.3 to 0 eV": 0.95, "0 to 0.3 eV": 0.6, "0 to 1.5 eV": 0.75}, "shares_at_the_fermi_level_percent": {"La 5d": 47, "Ca 3d": 13, "La 4f": 4, "Ag 4d": 2, "the rest": 34}, "states_at_the_fermi_level_per_eV_per_atom_of_its_element": {"Ca 3d": 0.34, "La 5d": 1.2, "La 4f": 0.11, "Ag 4d": 0.044}}, "structure": {"cell": {"a": 7.703}, "sites": [["Ca", "4a", 0, 0, 0], ["La", "4b", 0.5, 0.5, 0.5], ["Mg", "4c", 0.25, 0.25, 0.25], ["Ag", "4d", 0.75, 0.75, 0.75]], "relaxed_in": "r²SCAN", "starting_structure": "a calculated one from the Alexandria database"}, "ground_state": {"method": "r²SCAN", "program": "our DFT code", "energy_above_hull_meV_per_atom": 59, "magnetic_order": "none"}, "notes_on_the_results": {"notes": ["Within 1.5 eV of the Fermi level the density of states, per eV and atom and averaged over about 0.1 eV, is highest (1.19) at the upper end of that range. Within 1.5 eV of the Fermi level it is lowest (0.27) at the lower end of that range."]}, "run_times": {"this_property": ["Our DFT code, r²SCAN single point with density of states, 2 runs (4 atoms, 8×8×8 k-mesh, 15×15×15 k-mesh for the density of states): 22 s each on 4 vCPUs (Intel Xeon).", "Of these, the runs added for the analysis of the shells (methods run: r²SCAN) used 88 vCPU-seconds.", "Of these, the runs added for the analysis of the Fermi level (methods run: r²SCAN) used 88 vCPU-seconds.", "A calculation may also rest on runs that weren't added for it."]}}